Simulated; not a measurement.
{"formula": "Ti2PtZn", "space_group": "I4/mmm", "property": "orbital make-up of the electronic states", "method": {"name": "r²SCAN, with Löwdin's projections of the states", "program": "our DFT code", "known_error": "In our tests on 61 crystals, our DFT code and VASP agreed within 0.05 eV on a centre and 1 point on a share nine times in ten, but another choice of orbitals often changes a share by 10 to 60% of itself, and typically moves a centre by 0.1 eV, or by 0.3 for an early metal's d and 0.7 for a metal's p."}, "notes": ["Our DFT code projects the states on free atoms' orbitals, made orthogonal by Löwdin's method, and our own script averages over energy, so counts and shares are approximate.", "A shell's centre is the mean energy of the middle 80% of its filled states, over all its element's atoms, and its marks are the means around their 10% and 90% points. Its count includes its share of the bonds, so a formally empty shell has one too.", "In our tests against measurement (in arXiv:1505.05245 and arXiv:2007.11150), r²SCAN put the d states of Zn and Cd 1.6 to 3.2 eV too high.", "Energies are from the Fermi level, and states are counted down to −12 eV, or −17 for Ti 3d and Zn 3d. A shell may have gaps between its marks, so its centre is a mean and needn't be a level. Weight in a distant band can pull a mark far out, and the centre too.", "Densities of states are of both spins, and are converged to about 5%, except beside narrow peaks and in dips. Those at the Fermi level are averaged over about 0.1 eV, so beside a steep edge they take in its tail.", "The rest of the states lies in shells that aren't named, such as most elements' outer s, or in no orbital, as between the atoms. Most metals' empty p shells aren't projected on, so their neighbours' counts and shares take in part of that weight.", "These states are calculated without spin–orbit coupling, which would split Pt 5d.", "The remaining notes are on the crystal's structure and ground state.", "r²SCAN can give a metal moments that are too large, or that the real one lacks, and can choose the wrong order."], "structure": {"cell": {"a": 3.949, "c": 7.887}, "sites": [["Ti", "4d", 0, 0.5, 0.25], ["Pt", "2a", 0, 0, 0], ["Zn", "2b", 0, 0, 0.5]], "relaxed_in": "r²SCAN", "starting_structure": "a calculated one from the Open Quantum Materials Database"}, "values": {"filled_shells": {"Ti 3d": {"electrons_per_atom": 3.0, "centre_eV": -1.77, "lower_mark_eV": -4.8, "upper_mark_eV": -0.3}, "Pt 5d": {"electrons_per_atom": 9.0, "centre_eV": -3.96, "lower_mark_eV": -5.1, "upper_mark_eV": -2.3}, "Zn 3d": {"electrons_per_atom": 9.9, "centre_eV": -7.35, "lower_mark_eV": -7.5, "upper_mark_eV": -7.0}}, "states_at_the_fermi_level_per_eV_per_atom": 0.71, "mean_states_per_eV_per_atom_in_ranges_from_the_fermi_level": {"−1.5 to 0 eV": 0.86, "−0.3 to 0 eV": 0.73, "0 to 0.3 eV": 0.68, "0 to 1.5 eV": 0.85}, "shares_at_the_fermi_level_percent": {"Ti 3d": 68, "Pt 5d": 12, "Zn 3d": 1, "the rest": 20}, "states_at_the_fermi_level_per_eV_per_atom_of_its_element": {"Ti 3d": 0.96, "Pt 5d": 0.34, "Zn 3d": 0.022}}, "ground_state": {"method": "r²SCAN", "program": "our DFT code", "energy_above_hull_meV_per_atom": 64, "magnetic_order": "antiferromagnetic"}, "repeats": [{"of": "the analysis of the shells", "report": ["Our own script projected VASP's r²SCAN states of our DFT code's structure on free atoms' orbitals, made orthogonal by Löwdin's method, so counts and shares are approximate.", "Filled states per atom, of the shells that this analysis covers, with their centre, and in brackets their mean energies around the 10% and the 90% mark: Ti 3d, 3.0 electrons at −1.76 eV (−4.81 to −0.29); Pt 5d, 9.0 electrons at −3.95 eV (−5.08 to −2.25); Zn 3d, 9.9 electrons at −7.36 eV (−7.52 to −7.04).", "Energies are from the Fermi level, and states are counted down to −12 eV, or −17 for Ti 3d and Zn 3d. A shell may have gaps between its marks, and a little weight in a distant band can pull either one far out."]}, {"of": "the analysis of the Fermi level", "report": ["Our own script projected VASP's r²SCAN states of our DFT code's structure on free atoms' orbitals, made orthogonal by Löwdin's method, so counts and shares are approximate.", "States at the Fermi level, per eV and per atom of each element: Ti 3d 0.973, Pt 5d 0.342 and Zn 3d 0.021. So the states there are 68% Ti 3d, 12% Pt 5d, 1% Zn 3d and 20% in other orbitals.", "All the states, of both spins, per eV and atom: 0.718 at the Fermi level. Below it they average 0.728 over 0.3 eV and 0.858 over 1.5 eV, and above it 0.679 and 0.847.", "Within 1.5 eV of the Fermi level, and averaged over about 0.1 eV, that density is highest (1.40) at +0.75 eV, and stays above half of that from +0.38 to +1.28 eV. It is lowest (0.49) at the upper end of that range."]}], "notes_on_the_results": {"notes": ["Within 1.5 eV of the Fermi level the density of states, per eV and atom and averaged over about 0.1 eV, is highest (1.40) at +0.75 eV. It stays above half of that from +0.38 to +1.28 eV. Within 1.5 eV of the Fermi level it is lowest (0.49) at the upper end of that range."]}, "run_times": {"this_property": ["Our DFT code, r²SCAN single point with density of states (8 atoms, 405 k-points, 2,601-point k-mesh for the density of states, spin-polarised): 19 s on 16 vCPUs (Intel Xeon)."]}}